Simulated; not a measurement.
{"formula": "Y3CoAlS7", "space_group": "P6_3", "property": "a calculation that gave no result", "of": {"calculation": "the vibrations' shifts with pressure"}, "method": {"name": "the vibrations' shifts with pressure, for the crystal as relaxed in r²SCAN", "program": "dft"}, "notes": ["The remaining notes are on the crystal's structure and ground state.", "r²SCAN can choose the wrong magnetic order, or give one to a crystal that really has none."], "caution": "The crystal's structure or ground state is in some doubt; see the notes after the results.", "structure": {"cell": {"a": 9.6, "c": 6.146}, "sites": [["Y", "6c", 0.1543, 0.3777, 0], ["Co", "2a", 0, 0, 0.3281], ["Al", "2b", "1/3", "2/3", 0.426], ["S", "2b", "1/3", "2/3", 0.7887], ["S", "6c", 0.0912, 0.5698, 0.2713], ["S", "6c", 0.1019, 0.2351, 0.5929]], "relaxed_in": "r²SCAN", "starting_structure": "a calculated one from the Materials Project"}, "ground_state": {"method": "r²SCAN", "program": "dft", "energy_above_hull_meV_per_atom": 29, "magnetic_order": "antiferromagnetic", "kind_of_order_is_decided_in_this_method": false}, "notes_on_the_results": {"notes": ["It was stopped before it finished.", "The remaining notes are on the crystal's structure and ground state.", "In its magnetic order, a distortion shifts atoms by up to 0.02 Å, which is averaged out in the structure that is given.", "Without a U, the gap in r²SCAN of a compound with moments on an open d shell can be several times too narrow."]}, "run_times": {"this_calculation": ["r²SCAN relaxation in a fixed cell, 7 runs (48 atoms, 40 k-points, spin-polarised): from 3.1 min (3 steps) to 5.7 min (4 steps) on 16 vCPUs (AMD EPYC), summing to 31 min.", "r²SCAN finite-difference Γ-point phonons with their ground state, unfinished (48 atoms, 40 k-points, spin-polarised): 8.3 h on 16 vCPUs (AMD EPYC).", "Together these used 141 vCPU-hours."]}}